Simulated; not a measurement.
{"formula": "Na4Tl3CoO8", "space_group": "R-3m", "property": "effective masses", "method": {"name": "r²SCAN without spin–orbit coupling or phonons, as the bare bands' conductivity masses, averaged over each edge's carriers at 300 K", "program": "The DFT code and BoltzTraP2 26.3.1"}, "notes": ["A carrier's mass is the harmonic mean over directions.", "The distance to the next band is the least at one k-point, among the states within 0.1 eV of the edge.", "Spin–orbit coupling on its heavy atoms can change the masses markedly.", "Values are capped at 50 mₑ. A heavier mass is only rough, and the interpolation's noise can make it far too light.", "The calculated cell is nearly 4 copies of a smaller one. That folds the bands, so the next band can be the same one, brought from another wavevector."], "caution": "Some of these results are doubtful; see the notes after them.", "values": {"electron_mass_mₑ": 0.4, "electron_masses_by_direction_mₑ": {"in the ab plane": 0.39, "along c": 0.42}, "electron_density_of_states_mass_mₑ": 0.39, "effective_density_of_conduction_states_at_300_K_per_cm3": 6.2e+18, "distance_to_the_next_conduction_band_eV": 1.34, "hole_mass_mₑ": 8.3, "hole_masses_by_direction_mₑ": {"in the ab plane": 5.9, "along c": "over 50"}, "hole_density_of_states_mass_mₑ": 16, "effective_density_of_valence_states_at_300_K_per_cm3": 1.6e+21, "distance_to_the_next_valence_band_eV": 0.0}, "structure": {"cell": {"a": 6.524, "c": 16.211}, "sites": [["Na", "3a", 0, 0, 0], ["Na", "9e", 0.5, 0, 0], ["Tl", "9d", 0.5, 0, 0.5], ["Co", "3b", 0, 0, 0.5], ["O", "6c", 0, 0, 0.245], ["O", "18h", 0.1464, 0.8536, 0.5689]], "relaxed_in": "r²SCAN", "starting_structure": "a calculated one from the Alexandria database"}, "ground_state": {"method": "r²SCAN", "program": "dft", "energy_above_hull_meV_per_atom": 75, "magnetic_order": "none"}, "notes_on_the_results": {"notes": ["Holes: 5.86 mₑ in the ab plane and 55 along c, with a harmonic mean of 8.34. Their density-of-states mass, with all bands and valleys, is 16.0 mₑ. Two bands meet at the edge, to within 5 meV.", "The gap of these bands, 1.09 eV, is well under HSE06's with spin–orbit coupling, 2.22, but HSE06 can overstate the gaps of such compounds, so either may be the nearer.", "The remaining notes are on the crystal's structure and ground state.", "The crystal's relaxation began in space group C2/m with 16 atoms in the primitive cell, and ended within 0.03 Å of the higher symmetry of space group R-3m.", "At its size, the gap in r²SCAN is typically 20 to 40% too narrow, by our tests, and can be under half the real one."], "on_the_method": {"known_error": "We have no test on bands as narrow as its holes', whose masses depend strongly on the functional, and whose real carriers often hop as small polarons."}}, "run_times": {"this_property": ["r²SCAN single point with band energies, 2 runs (16 atoms, 4×4×4 k-mesh): 17 s (bands at 1 k-point) and 28 s (bands at 40 k-points) on 4 vCPUs (Intel Xeon).", "r²SCAN single point with band energies, 4 runs (16 atoms, 4×4×4 k-mesh): from 9 s (bands at 79 k-points) to 27 s (bands at 320 k-points) on 16 vCPUs (Intel Xeon), summing to 75 s.", "BoltzTraP2, band interpolation and Boltzmann transport (16 atoms, 4 bands, 259 irreducible k-points): 5 s on 4 vCPUs (AMD EPYC).", "Together these used 23 vCPU-minutes."]}}